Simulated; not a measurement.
{"series": "The ions of RhF₃₋ₙClₙ, in the gas", "what_changes": "the number of F ligands that Cl replaces, n", "about": "These values are gathered from the members' own records, and the series may have further members that aren't given here. A pair of members is compared in the methods that have both. The methods disagree on it if two put it in opposite orders, each by more than any stated margin, and it's otherwise too close to tell if one is within that margin. Signs are counted likewise. A percentage is null where the mean size is within the margin. Agreement between methods doesn't show that they're right.", "quantities": [{"quantity": "the vertical ionisation energy, in eV", "methods_and_checks": ["Single points in PySCF, in a triple-zeta basis with diffuse functions (quadruple zeta for CCSD(T)), on ωB97X-D3(BJ) structures, with a shared spin–orbit shift and, unless the value is vertical, zero-point energy. A member may never have been made. The check that follows covers only the members that are marked as within it. On 24 measured vertical ionisation energies of transition metals' compounds (d⁰ and d¹⁰ halides and oxides, metallocenes and two carbonyls), ωB97M-V is off by a mean of 0.22 eV (2.3%), which passes the limit of 5% that was set beforehand, as do its trends."], "members": [{"member": "RhF3", "ωB97M-V": 11.79, "PBE0-D3(BJ)": 11.54, "r²SCAN-D4": 11.15, "B2GP-PLYP-D3(BJ)": 11.57, "CCSD(T)": 11.64}, {"member": "RhF2Cl", "ωB97M-V": 11.12, "PBE0-D3(BJ)": 10.89, "r²SCAN-D4": 10.5, "B2GP-PLYP-D3(BJ)": 11.18, "CCSD(T)": 11.02}, {"member": "RhFCl2", "ωB97M-V": 10.73, "PBE0-D3(BJ)": 10.44, "r²SCAN-D4": 10.07, "B2GP-PLYP-D3(BJ)": 10.55, "CCSD(T)": 10.5}, {"member": "RhCl3", "note": "The methods disagree on the spin of RhCl3: the triplet is lower in PBE0-D3(BJ) and r²SCAN-D4, by up to 0.24 eV. The relaxed RhCl3 is taken as the singlet in every method. The methods disagree on the spin of RhCl3: the quintet is lower in r²SCAN-D4, by up to 0.02 eV. The relaxed RhCl3 is taken as the singlet in every method. Its own record has more doubts.", "ωB97M-V": 10.26, "PBE0-D3(BJ)": 9.96, "r²SCAN-D4": 9.66, "B2GP-PLYP-D3(BJ)": 10.32, "CCSD(T)": 10.03}], "agreement": {"margin": 0.05, "all methods": {"on_each_member's_sign": {"agree": 4, "disagree": 0}, "on_each_pair's_order": {"agree": 6, "disagree": 0}}, "PBE0-D3(BJ) against ωB97M-V": {"on_each_member's_sign": {"agree": 4, "disagree": 0}, "on_each_pair's_order": {"agree": 6, "disagree": 0}, "mean_difference": -0.267, "mean_absolute_difference_as_percent_of_the_mean_size": 2.4, "mean_absolute_difference_in_changes_between_members_as_percent_of_their_mean_size": 5.0}, "r²SCAN-D4 against ωB97M-V": {"on_each_member's_sign": {"agree": 4, "disagree": 0}, "on_each_pair's_order": {"agree": 6, "disagree": 0}, "mean_difference": -0.63, "mean_absolute_difference_as_percent_of_the_mean_size": 5.7, "mean_absolute_difference_in_changes_between_members_as_percent_of_their_mean_size": 4.0}, "B2GP-PLYP-D3(BJ) against ωB97M-V": {"on_each_member's_sign": {"agree": 4, "disagree": 0}, "on_each_pair's_order": {"agree": 6, "disagree": 0}, "mean_difference": -0.07, "mean_absolute_difference_as_percent_of_the_mean_size": 1.2, "mean_absolute_difference_in_changes_between_members_as_percent_of_their_mean_size": 21.7}, "CCSD(T) against ωB97M-V": {"on_each_member's_sign": {"agree": 4, "disagree": 0}, "on_each_pair's_order": {"agree": 6, "disagree": 0}, "mean_difference": -0.177, "mean_absolute_difference_as_percent_of_the_mean_size": 1.6, "mean_absolute_difference_in_changes_between_members_as_percent_of_their_mean_size": 9.4}}}, {"quantity": "the adiabatic ionisation energy, in eV", "methods_and_checks": ["Single points in PySCF, in a triple-zeta basis with diffuse functions (quadruple zeta for CCSD(T)), on ωB97X-D3(BJ) structures, with a shared spin–orbit shift and, unless the value is vertical, zero-point energy. A member may never have been made. Each ion has the lowest form that any start reached. Other isomers weren't searched for, and may lie lower. The check that follows covers only the members that are marked as within it. On 23 measured adiabatic ionisation energies of transition metals' compounds (small oxides, carbonyls, Cp compounds and three monofluorides), ωB97M-V is off by a mean of 0.22 eV (2.9%), which passes the limit of 5% that was set beforehand, as do its trends."], "members": [{"member": "RhF3", "note": "The methods disagree on the spin of RhF3⁺: the quartet is lower in PBE0-D3(BJ) and r²SCAN-D4, by up to 0.16 eV. The relaxed RhF3⁺ is taken as the doublet in every method. In r²SCAN-D4 the adiabatic ionisation energy is above the vertical one, by up to 0.13 eV in electronic energy, which a method's own lowest structures and states couldn't give. These are single points on ωB97X-D3(BJ)'s, so at least one of the two values is poor there.", "ωB97M-V": 11.64, "PBE0-D3(BJ)": 11.52, "r²SCAN-D4": 11.28, "B2GP-PLYP-D3(BJ)": 11.42, "CCSD(T)": 11.55}, {"member": "RhF2Cl", "ωB97M-V": 11.06, "PBE0-D3(BJ)": 10.82, "r²SCAN-D4": 10.48, "B2GP-PLYP-D3(BJ)": 11.04, "CCSD(T)": 10.95}, {"member": "RhFCl2", "note": "The doublet of RhFCl2⁺ lies too close to its quartet to be sure of its spin.", "ωB97M-V": 10.65, "PBE0-D3(BJ)": 10.37, "r²SCAN-D4": 10.05, "B2GP-PLYP-D3(BJ)": 10.13, "CCSD(T)": 10.46}, {"member": "RhCl3", "note": "The methods disagree on the spin of RhCl3: the triplet is lower in PBE0-D3(BJ) and r²SCAN-D4, by up to 0.24 eV. The relaxed RhCl3 is taken as the singlet in every method. The methods disagree on the spin of RhCl3: the quintet is lower in r²SCAN-D4, by up to 0.02 eV. The relaxed RhCl3 is taken as the singlet in every method. Its own record has more doubts.", "ωB97M-V": 10.31, "PBE0-D3(BJ)": 9.81, "r²SCAN-D4": 9.42, "B2GP-PLYP-D3(BJ)": 9.77, "CCSD(T)": 10.01}], "agreement": {"margin": 0.05, "all methods": {"on_each_member's_sign": {"agree": 4, "disagree": 0}, "on_each_pair's_order": {"agree": 6, "disagree": 0}}, "PBE0-D3(BJ) against ωB97M-V": {"on_each_member's_sign": {"agree": 4, "disagree": 0}, "on_each_pair's_order": {"agree": 6, "disagree": 0}, "mean_difference": -0.285, "mean_absolute_difference_as_percent_of_the_mean_size": 2.6, "mean_absolute_difference_in_changes_between_members_as_percent_of_their_mean_size": 26.8}, "r²SCAN-D4 against ωB97M-V": {"on_each_member's_sign": {"agree": 4, "disagree": 0}, "on_each_pair's_order": {"agree": 6, "disagree": 0}, "mean_difference": -0.608, "mean_absolute_difference_as_percent_of_the_mean_size": 5.6, "mean_absolute_difference_in_changes_between_members_as_percent_of_their_mean_size": 36.6}, "B2GP-PLYP-D3(BJ) against ωB97M-V": {"on_each_member's_sign": {"agree": 4, "disagree": 0}, "on_each_pair's_order": {"agree": 6, "disagree": 0}, "mean_difference": -0.325, "mean_absolute_difference_as_percent_of_the_mean_size": 3.0, "mean_absolute_difference_in_changes_between_members_as_percent_of_their_mean_size": 42.3}, "CCSD(T) against ωB97M-V": {"on_each_member's_sign": {"agree": 4, "disagree": 0}, "on_each_pair's_order": {"agree": 6, "disagree": 0}, "mean_difference": -0.173, "mean_absolute_difference_as_percent_of_the_mean_size": 1.6, "mean_absolute_difference_in_changes_between_members_as_percent_of_their_mean_size": 16.1}}}, {"quantity": "the adiabatic electron affinity, in eV", "methods_and_checks": ["Single points in PySCF, in a triple-zeta basis with diffuse functions (quadruple zeta for CCSD(T)), on ωB97X-D3(BJ) structures, with a shared spin–orbit shift and, unless the value is vertical, zero-point energy. A member may never have been made. Each ion has the lowest form that any start reached. Other isomers weren't searched for, and may lie lower. The check that follows covers only the members that are marked as within it. On 36 measured adiabatic electron affinities of transition metals' compounds (mostly oxides and carbonyls, with only two halides), ωB97M-V is off by a mean of 0.20 eV (9.8%), which passes the limit of 12% that was set beforehand, as do its trends."], "members": [{"member": "RhF3", "note": "The methods disagree on the spin of RhF3⁻: the quartet is lower in B2GP-PLYP-D3(BJ), by up to 0.04 eV. The relaxed RhF3⁻ is taken as the doublet in every method.", "ωB97M-V": 3.72, "PBE0-D3(BJ)": 3.38, "r²SCAN-D4": 3.14, "B2GP-PLYP-D3(BJ)": 3.53, "CCSD(T)": 3.59}, {"member": "RhF2Cl", "note": "The quartet of RhF2Cl⁻ lies too close to its doublet to be sure of its spin.", "ωB97M-V": 3.85, "PBE0-D3(BJ)": 3.51, "r²SCAN-D4": 3.26, "B2GP-PLYP-D3(BJ)": 3.61, "CCSD(T)": 3.69}, {"member": "RhFCl2", "note": "The methods disagree on the spin of RhFCl2⁻: the doublet is lower in ωB97M-V, by up to 0.04 eV. The relaxed RhFCl2⁻ is taken as the quartet in every method. In B2GP-PLYP-D3(BJ), RhFCl2⁻ slid away from the electronic state that it started in.", "ωB97M-V": 4.01, "PBE0-D3(BJ)": 3.72, "r²SCAN-D4": 3.46, "B2GP-PLYP-D3(BJ)": 3.82, "CCSD(T)": 3.88}, {"member": "RhCl3", "note": "The methods disagree on the spin of RhCl3: the triplet is lower in PBE0-D3(BJ) and r²SCAN-D4, by up to 0.24 eV. The relaxed RhCl3 is taken as the singlet in every method. The methods disagree on the spin of RhCl3: the quintet is lower in r²SCAN-D4, by up to 0.02 eV. The relaxed RhCl3 is taken as the singlet in every method. Its own record has more doubts.", "ωB97M-V": 4.24, "PBE0-D3(BJ)": 4.12, "r²SCAN-D4": 3.94, "B2GP-PLYP-D3(BJ)": 3.95, "CCSD(T)": 4.14}], "agreement": {"margin": 0.05, "all methods": {"on_each_member's_sign": {"agree": 4, "disagree": 0}, "on_each_pair's_order": {"agree": 6, "disagree": 0}}, "PBE0-D3(BJ) against ωB97M-V": {"on_each_member's_sign": {"agree": 4, "disagree": 0}, "on_each_pair's_order": {"agree": 6, "disagree": 0}, "mean_difference": -0.273, "mean_absolute_difference_as_percent_of_the_mean_size": 6.9, "mean_absolute_difference_in_changes_between_members_as_percent_of_their_mean_size": 41.3}, "r²SCAN-D4 against ωB97M-V": {"on_each_member's_sign": {"agree": 4, "disagree": 0}, "on_each_pair's_order": {"agree": 6, "disagree": 0}, "mean_difference": -0.505, "mean_absolute_difference_as_percent_of_the_mean_size": 12.8, "mean_absolute_difference_in_changes_between_members_as_percent_of_their_mean_size": 52.3}, "B2GP-PLYP-D3(BJ) against ωB97M-V": {"on_each_member's_sign": {"agree": 4, "disagree": 0}, "on_each_pair's_order": {"agree": 6, "disagree": 0}, "mean_difference": -0.228, "mean_absolute_difference_as_percent_of_the_mean_size": 5.8, "mean_absolute_difference_in_changes_between_members_as_percent_of_their_mean_size": 20.3}, "CCSD(T) against ωB97M-V": {"on_each_member's_sign": {"agree": 4, "disagree": 0}, "on_each_pair's_order": {"agree": 6, "disagree": 0}, "mean_difference": -0.13, "mean_absolute_difference_as_percent_of_the_mean_size": 3.3, "mean_absolute_difference_in_changes_between_members_as_percent_of_their_mean_size": 10.5}}}, {"quantity": "the peak of the total cross section for ionisation by electrons, in Å²", "methods_and_checks": ["The binary-encounter-Bethe (BEB) model, on PySCF's Hartree–Fock orbitals with its threshold moved to DFT's ionisation energy, or on G₀W₀'s levels from ωB97X-D3(BJ). Both have core potentials beyond Ne. On 1 measured peak cross section of a transition metal's compound, BEB on Hartree–Fock's levels is off by 0.30 Å² (2.0%), but that is too few to judge."], "members": [{"member": "RhF3", "BEB on Hartree–Fock's levels": 6.72, "BEB on G₀W₀'s levels": 8.65}, {"member": "RhF2Cl", "BEB on Hartree–Fock's levels": 8.61, "BEB on G₀W₀'s levels": 10.7}, {"member": "RhFCl2", "BEB on Hartree–Fock's levels": 10.8, "BEB on G₀W₀'s levels": 12.9}, {"member": "RhCl3", "note": "The methods disagree on the spin of RhCl3: the triplet is lower in PBE0-D3(BJ) and r²SCAN-D4, by up to 0.24 eV. The relaxed RhCl3 is taken as the singlet in every method. The methods disagree on the spin of RhCl3: the quintet is lower in r²SCAN-D4, by up to 0.02 eV. The relaxed RhCl3 is taken as the singlet in every method.", "BEB on Hartree–Fock's levels": 13.8, "BEB on G₀W₀'s levels": 15.8}], "agreement": {"BEB on G₀W₀'s levels against BEB on Hartree–Fock's levels": {"on_each_member's_sign": {"agree": 4, "disagree": 0}, "on_each_pair's_order": {"agree": 6, "disagree": 0}, "mean_difference": 2.03, "mean_absolute_difference_as_percent_of_the_mean_size": 20.3, "mean_absolute_difference_in_changes_between_members_as_percent_of_their_mean_size": 2.6}}}, {"quantity": "the mean static electronic polarisability, in Å³", "methods_and_checks": ["ωB97M-V without its VV10 term, in PySCF, with all electrons in x2c-TZVPPall and diffuse functions. The polarisability is the electronic part alone, from the dipole in small static fields. The check that follows covers only the members that are marked as within it. On 16 measured polarisabilities (of hydrides, halides, three metallocenes and OsO4), ωB97M-V is off by a mean of 0.31 Å³ (3.6%), which passes the limit of 6% that was set beforehand, as do its trends."], "members": [{"member": "RhF3", "ωB97M-V": 5.33}, {"member": "RhF2Cl", "ωB97M-V": 7.65}, {"member": "RhFCl2", "ωB97M-V": 10.2}, {"member": "RhCl3", "note": "The methods disagree on the spin of RhCl3: the triplet is lower in PBE0-D3(BJ) and r²SCAN-D4, by up to 0.24 eV. The relaxed RhCl3 is taken as the singlet in every method. The methods disagree on the spin of RhCl3: the quintet is lower in r²SCAN-D4, by up to 0.02 eV. The relaxed RhCl3 is taken as the singlet in every method.", "ωB97M-V": 12.4}]}]}